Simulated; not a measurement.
{"material": "amorphous SiO₂/largely crystalline HfO₂ with an oxide layer of 75% Ti and 25% Be", "family": "dipole layers between amorphous silica and largely crystalline hafnia", "design": {"dopant": "Ti", "codopant": "Be", "share": 25}, "added_cations_1e14_per_cm2": {"Be": 1.81, "Ti": 5.44}, "method": "Learned potentials made this structure. NEP89 quenched the two films, and PET-MAD relaxed them, and then, with every mass set to 25 u, melted the middle of the stack at 5000 K, held it at 3200 K for 4.5 ps, cooled it to 1400 K in 9 ps and then to 100 K, and relaxed it. r²SCAN at 500 eV (PAW, Γ point, dipole correction) then relaxed it for up to 12 steps, towards 0.12 eV/Å. Atoms tagged 0 stayed where the potentials put them, and those tagged 2 moved as one body. The undoped stacks' and crystalline oxides' values were calculated beforehand in the DFT code, with the same PAW files. A threshold shift is the vacuum step of a blank, which is the same stack with a layer of HfO₂, less this stack's.", "check_against_measurements": "This method missed its check: for six elements, differences between mean shifts were 0.32 V off, where 0.25 was allowed and predicting no change gives 0.44. That supports a large change's direction, and not its size. The other quantities are unchecked. No measured shift was compared for Be. Measured with Ti alone, in other stacks: about +0.25 V for 1 nm of its oxide (Maeng et al., Applied Physics Letters 96, 082905, 2010).", "limits": "There is no silicon channel, gate metal or fixed charge, and the layer was put at the interface by hand. The potentials have no explicit long-range electrostatics. PET-MAD's energies favour large dipoles more than r²SCAN's do, so it probably exaggerates differences between layers. The slab's free faces can set its gap. The melt's height is fixed by an assumed volume for each oxide, which the added thickness mostly repeats.", "note": "This is one small glass. Its step scatters from glass to glass by 0.6 to 1.2 V, depending on the layer, so only the mean of many is a prediction. A state's shares are as the DFT code divides it among the atoms, and another division would give other shares.", "zero_of_the_shifts": "The blank only adds HfO₂ to HfO₂, which should shift nothing, yet its vacuum step lies 0.26 ± 0.05 V from that of the stack with no layer, for an unknown cause. So the zero of these shifts is unsure by about that much, and those from the blank were mostly more negative than the measured ones. This layer's mean shift is negative from the blank and positive from the stack with no layer, so the calculation doesn't show which way it moves a threshold.", "threshold_shift_of_all_cells_V": {"mean": -0.066, "standard_error": 0.066, "cells": 126, "mean_from_the_stack_with_no_layer": 0.199}, "r2SCAN": {"vacuum_step_hafnia_less_silica_eV": -0.384, "slab_gap_eV": 3.224, "highest_filled_state_shares": {"Si": 0.0, "O": 0.94, "Hf": 0.04, "Ti": 0.01, "Be": 0.0}, "lowest_empty_state_shares": {"Si": 0.02, "O": 0.22, "Hf": 0.0, "Ti": 0.76, "Be": 0.0}, "threshold_shift_V": -1.448, "largest_force_left_eV_per_angstrom": 0.076, "dopants": {"Be": {"effective_coordination_number": 2.98, "oxygen_bond_angstrom": 1.552, "share_of_its_oxygens_on_Si": 0.5, "share_of_its_oxygens_on_Hf": 0.83}, "Ti": {"effective_coordination_number": 3.99, "oxygen_bond_angstrom": 1.834, "share_of_its_oxygens_on_Si": 0.7, "share_of_its_oxygens_on_Hf": 0.26}}, "Si_O_Si_bridges": 38, "oxygens_on_one_Si": 20, "O_O_bonds": 0}, "structure_from_the_learned_potentials": {"cell_angstrom": [10.5, 10.5, 29.0], "elements": "Si O O O O Si O Si O O O O O O O O Si O O O O Si Si O Si Si Si Si O O O O O O O O O Si O O O Si Si O O O Si O Si Si Si Si O O Si O O O O O O O Si Si O O Si Si O Si O O Hf O O O Hf O O Hf O Hf Hf Hf O O O Hf Hf Hf O O O O O O O O O O O Hf O Hf Hf O O O Hf Hf O Hf O Hf O O O O O Hf Hf O O O O O Hf O O O O Hf Hf O Hf O O O O O O O Hf Hf O O Ti O O O O O Be O O O O Ti Ti O Ti Be Ti O O Ti", "tags": "1111100110011010000000000111011101111111110010011001101101101011000000012121111111212112121212121221222211211111112122222122211122122111222212221111111111111111111111", "positions_angstrom": [[8.898, 7.359, 11.601], [6.211, 4.393, 11.651], [3.474, 4.306, 18.192], [2.546, 8.011, 11.056], [4.257, 10.394, 10.738], [8.188, 0.898, 7.025], [1.486, 5.811, 5.376], [4.464, 1.661, 13.44], [10.496, 7.358, 11.583], [5.612, 6.841, 7.373], [10.018, 4.666, 8.635], [8.301, 3.423, 10.333], [6.784, 3.959, 14.076], [2.063, 1.444, 7.996], [8.594, 8.743, 10.712], [3.98, 1.221, 6.047], [5.26, 0.381, 6.618], [0.76, 6.857, 7.691], [5.217, 0.581, 8.219], [10.128, 4.132, 6.129], [8.543, 2.496, 7.352], [6.962, 6.324, 8.171], [1.515, 7.2, 6.285], [6.756, 0.891, 6.213], [4.861, 9.972, 9.327], [1.489, 6.799, 11.307], [9.268, 2.18, 10.813], [10.313, 2.327, 13.809], [9.312, 0.175, 6.051], [4.273, 3.261, 13.127], [8.427, 5.948, 10.98], [0.156, 3.631, 14.779], [3.102, 7.544, 6.499], [8.118, 7.367, 13.018], [7.031, 9.58, 13.095], [2.202, 5.267, 15.231], [6.355, 9.536, 9.983], [1.89, 6.542, 14.24], [1.598, 10.491, 10.242], [10.284, 1.648, 9.605], [6.531, 5.397, 9.41], [5.53, 4.355, 13.111], [1.259, 4.335, 6.09], [4.125, 8.691, 8.634], [1.484, 5.792, 10.011], [7.865, 5.227, 7.306], [2.407, 1.551, 6.366], [7.085, 5.71, 16.132], [6.564, 4.238, 15.678], [0.943, 5.465, 8.512], [9.067, 4.085, 7.384], [7.825, 9.127, 9.336], [8.21, 0.975, 11.167], [0.387, 9.993, 7.915], [7.392, 8.347, 14.119], [1.103, 1.413, 14.029], [1.448, 0.438, 5.67], [10.032, 2.606, 12.211], [4.945, 5.762, 13.607], [7.754, 7.709, 8.604], [8.55, 8.593, 15.211], [8.077, 10.421, 8.37], [7.395, 4.754, 10.638], [1.362, 4.007, 15.8], [0.643, 8.482, 5.733], [5.111, 9.277, 6.294], [0.287, 9.986, 6.292], [4.492, 8.036, 7.177], [2.027, 2.975, 5.632], [0.948, 0.635, 8.916], [1.867, 4.512, 7.593], [2.501, 2.864, 16.066], [8.464, 9.698, 22.085], [1.022, 4.396, 17.379], [4.583, 9.692, 23.572], [6.312, 4.373, 18.116], [10.129, 0.874, 19.365], [5.993, 2.674, 19.91], [1.544, 7.919, 17.732], [2.5, 6.099, 18.034], [5.988, 7.978, 14.858], [5.058, 8.049, 19.442], [0.629, 0.937, 23.182], [2.363, 9.776, 18.058], [7.348, 0.95, 21.802], [8.777, 4.402, 18.093], [0.864, 6.066, 19.474], [5.88, 0.944, 23.196], [7.513, 6.153, 18.156], [3.221, 6.182, 22.091], [3.422, 9.733, 19.91], [1.774, 9.684, 23.61], [8.797, 6.253, 19.93], [4.583, 6.186, 23.573], [3.509, 6.398, 19.782], [1.775, 6.182, 23.61], [4.64, 1.684, 15.081], [7.028, 6.198, 23.624], [1.778, 2.683, 23.609], [3.058, 10.117, 15.911], [4.633, 4.442, 21.608], [0.631, 7.935, 23.187], [4.629, 0.94, 21.61], [0.63, 4.435, 23.186], [2.297, 2.624, 18.279], [6.904, 8.121, 18.378], [4.586, 2.694, 23.565], [1.159, 0.933, 17.931], [7.433, 2.721, 18.444], [10.296, 7.82, 19.417], [9.035, 1.551, 14.436], [4.925, 0.92, 19.585], [3.714, 1.134, 17.896], [10.121, 4.458, 19.498], [9.876, 0.949, 21.598], [3.446, 2.558, 19.998], [9.88, 7.943, 21.603], [4.633, 7.934, 21.613], [9.833, 9.698, 23.556], [5.88, 4.444, 23.198], [8.466, 6.198, 22.091], [4.464, 9.141, 17.773], [7.351, 7.946, 21.805], [7.029, 2.696, 23.618], [7.026, 9.696, 23.615], [8.748, 9.668, 19.822], [4.928, 4.468, 19.551], [6.024, 6.215, 19.662], [2.102, 0.935, 21.794], [9.834, 6.193, 23.564], [8.754, 2.584, 19.98], [8.464, 2.699, 22.087], [3.219, 9.686, 22.093], [0.746, 9.614, 19.511], [5.013, 0.113, 16.499], [8.912, 1.204, 17.677], [9.878, 4.446, 21.602], [2.107, 7.933, 21.801], [7.351, 4.451, 21.807], [2.103, 4.434, 21.796], [0.728, 2.751, 19.578], [9.836, 2.694, 23.558], [5.882, 7.942, 23.2], [3.219, 2.686, 22.088], [9.396, 7.459, 17.631], [0.482, 9.709, 15.768], [1.808, 10.328, 14.542], [6.222, 1.035, 17.948], [6.079, 9.747, 20.026], [3.157, 7.498, 14.568], [7.342, 2.882, 16.276], [0.463, 7.064, 14.811], [4.007, 3.043, 15.632], [4.142, 6.656, 16.993], [1.86, 6.039, 12.699], [4.941, 4.213, 15.829], [6.83, 0.073, 15.602], [4.703, 6.695, 15.21], [2.576, 9.771, 11.591], [1.531, 9.345, 13.048], [6.725, 0.138, 11.75], [7.361, 9.308, 19.254], [8.126, 1.204, 15.951], [5.832, 1.385, 12.605], [3.378, 0.508, 13.116], [10.116, 8.158, 15.989]]}, "structure_after_r2SCAN": {"cell_angstrom": [10.5, 10.5, 29.0], "elements": "Si O O O O Si O Si O O O O O O O O Si O O O O Si Si O Si Si Si Si O O O O O O O O O Si O O O Si Si O O O Si O Si Si Si Si O O Si O O O O O O O Si Si O O Si Si O Si O O Hf O O O Hf O O Hf O Hf Hf Hf O O O Hf Hf Hf O O O O O O O O O O O Hf O Hf Hf O O O Hf Hf O Hf O Hf O O O O O Hf Hf O O O O O Hf O O O O Hf Hf O Hf O O O O O O O Hf Hf O O Ti O O O O O Be O O O O Ti Ti O Ti Be Ti O O Ti", "tags": "1111100110011010000000000111011101111111110010011001101101101011000000012121111111212112121212121221222211211111112122222122211122122111222212221111111111111111111111", "positions_angstrom": [[8.932, 7.348, 11.553], [6.181, 4.331, 11.545], [3.556, 4.386, 17.996], [2.574, 8.035, 10.996], [4.268, 10.424, 10.721], [8.188, 0.898, 7.025], [1.486, 5.811, 5.376], [4.487, 1.717, 13.339], [10.527, 7.336, 11.498], [5.612, 6.841, 7.373], [10.018, 4.666, 8.635], [8.293, 3.428, 10.237], [6.822, 4.025, 13.936], [2.063, 1.444, 7.996], [8.635, 8.741, 10.678], [3.98, 1.221, 6.047], [5.26, 0.381, 6.618], [0.76, 6.857, 7.691], [5.217, 0.581, 8.219], [10.128, 4.132, 6.129], [8.543, 2.496, 7.352], [6.962, 6.324, 8.171], [1.515, 7.2, 6.285], [6.756, 0.891, 6.213], [4.861, 9.972, 9.327], [1.535, 6.812, 11.25], [9.281, 2.215, 10.737], [10.372, 2.42, 13.675], [9.312, 0.175, 6.051], [4.252, 3.32, 13.065], [8.414, 5.942, 10.951], [0.224, 3.736, 14.622], [3.102, 7.544, 6.499], [8.175, 7.388, 12.977], [7.049, 9.594, 12.957], [2.255, 5.391, 15.176], [6.362, 9.531, 9.964], [1.964, 6.64, 14.144], [1.586, 10.512, 10.246], [10.288, 1.671, 9.536], [6.51, 5.403, 9.388], [5.531, 4.398, 13.015], [1.259, 4.335, 6.09], [4.125, 8.691, 8.634], [1.539, 5.782, 9.98], [7.865, 5.227, 7.306], [2.407, 1.551, 6.366], [7.206, 5.793, 15.936], [6.644, 4.321, 15.544], [0.943, 5.465, 8.512], [9.067, 4.085, 7.384], [7.839, 9.126, 9.329], [8.261, 0.989, 11.111], [0.387, 9.993, 7.915], [7.445, 8.41, 14.028], [1.161, 1.504, 13.871], [1.448, 0.438, 5.67], [10.077, 2.705, 12.084], [4.98, 5.84, 13.437], [7.754, 7.709, 8.604], [8.618, 8.735, 15.082], [8.077, 10.421, 8.37], [7.389, 4.746, 10.593], [1.417, 4.09, 15.666], [0.643, 8.482, 5.733], [5.111, 9.277, 6.294], [0.287, 9.986, 6.292], [4.492, 8.036, 7.177], [2.027, 2.975, 5.632], [0.948, 0.635, 8.916], [1.867, 4.512, 7.593], [2.571, 2.956, 15.879], [8.6, 9.78, 21.878], [1.069, 4.44, 17.241], [4.719, 9.773, 23.364], [6.397, 4.436, 17.874], [10.246, 0.954, 19.175], [6.126, 2.754, 19.703], [1.646, 7.99, 17.547], [2.592, 6.172, 17.866], [6.049, 8.051, 14.77], [5.189, 8.122, 19.251], [0.766, 1.019, 22.975], [2.464, 9.842, 17.889], [7.485, 1.031, 21.595], [8.87, 4.479, 17.905], [0.986, 6.142, 19.298], [6.017, 1.026, 22.988], [7.628, 6.231, 17.966], [3.357, 6.264, 21.884], [3.549, 9.816, 19.717], [1.91, 9.766, 23.402], [8.924, 6.333, 19.725], [4.72, 6.268, 23.366], [3.633, 6.482, 19.579], [1.912, 6.264, 23.403], [4.707, 1.762, 14.967], [7.165, 6.28, 23.416], [1.915, 2.765, 23.402], [3.122, 10.182, 15.77], [4.77, 4.524, 21.401], [0.768, 8.017, 22.979], [4.766, 1.021, 21.403], [0.767, 4.517, 22.978], [2.413, 2.685, 18.11], [7.026, 8.201, 18.179], [4.723, 2.776, 23.358], [1.274, 1.007, 17.756], [7.552, 2.803, 18.255], [10.416, 7.898, 19.244], [9.098, 1.634, 14.285], [5.059, 0.994, 19.386], [3.837, 1.211, 17.706], [10.244, 4.525, 19.291], [10.012, 1.031, 21.391], [3.589, 2.645, 19.792], [10.017, 8.025, 21.396], [4.77, 8.016, 21.406], [9.97, 9.78, 23.349], [6.016, 4.526, 22.99], [8.603, 6.28, 21.884], [4.567, 9.203, 17.59], [7.488, 8.028, 21.598], [7.166, 2.778, 23.41], [7.162, 9.778, 23.408], [8.869, 9.74, 19.611], [5.036, 4.538, 19.337], [6.148, 6.274, 19.455], [2.239, 1.016, 21.587], [9.971, 6.274, 23.357], [8.889, 2.668, 19.772], [8.601, 2.781, 21.88], [3.356, 9.767, 21.885], [0.865, 9.688, 19.333], [5.109, 0.159, 16.325], [9.019, 1.29, 17.491], [10.014, 4.528, 21.395], [2.243, 8.015, 21.594], [7.487, 4.533, 21.6], [2.239, 4.516, 21.589], [0.861, 2.824, 19.411], [9.973, 2.776, 23.351], [6.018, 8.024, 22.993], [3.355, 2.768, 21.88], [9.505, 7.519, 17.446], [0.528, 9.828, 15.679], [1.84, 10.425, 14.461], [6.358, 1.082, 17.74], [6.208, 9.826, 19.828], [3.238, 7.585, 14.435], [7.427, 2.954, 16.097], [0.524, 7.172, 14.661], [4.075, 3.144, 15.454], [4.257, 6.732, 16.843], [1.927, 6.06, 12.632], [5.008, 4.325, 15.648], [6.882, 0.159, 15.364], [4.774, 6.745, 15.078], [2.597, 9.784, 11.564], [1.547, 9.378, 13.003], [6.737, 0.2, 11.664], [7.479, 9.393, 19.049], [8.182, 1.262, 15.789], [5.853, 1.466, 12.5], [3.414, 0.549, 13.045], [10.182, 8.255, 15.844]]}, "run_times": ["melt and quench of 2 cells with the learned potential PET-MAD, 64 runs (166 atoms): 2,324 to 5,666 s each on 4 vCPUs (AMD EPYC, Intel Xeon).", "r²SCAN relaxation, 128 runs (166 atoms): 115 to 806 s each on 16 vCPUs (AMD EPYC, Intel Xeon).", "HSE06 single point, 4 runs (166 atoms): 637 to 804 s each on 16 vCPUs (AMD EPYC, Intel Xeon)."]}